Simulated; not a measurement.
{"series": "The resistance of the Σ25 (430)[001] symmetric tilt boundary in cubic conductors", "what_changes": "the conductor, and with it any crystal structure and the boundary's lowest form, such as which element lies on its plane", "about": "These values are gathered from the members' own records, and the series may have further members that aren't given here. A pair of members is compared in the methods that have both. The methods disagree on it if two put it in opposite orders, each by more than any stated margin, and it's otherwise too close to tell if one is within that margin. Signs are counted likewise. A percentage is null where the mean size is within the margin. Agreement between methods doesn't show that they're right.", "quantities": [{"quantity": "the specific resistance at 300 K, in fΩ m²", "methods_and_checks": [{"for": ["Cu (fcc)", "Ag (fcc)", "Al (fcc)", "Mo (bcc)", "Nb (bcc)", "Rh (fcc)"], "about": "Landauer transmission from plane-wave DFT, in r²SCAN, PBEsol and LAK (the meta-GGA of Lebeda, Aschebrock and Kümmel), across one flat, ordered boundary that r²SCAN relaxed from potentials' proposals. The resistance leaves out the perfect crystals' ballistic one. This method missed its lab check. As a share of what measured polycrystals show for each boundary crossed, which is itself uncertain by up to twofold, the median resistance of clean coincidence boundaries was about 90% in Al, 20% in Cu and 20% in Ni. Against less certain measurements it was about 50% in Au and 80% in Mo. Aluminium's coherent twin resisted 9 times as much as in its one measurement, in each of two programs. Earlier studies by this method missed too, as real boundaries in bulk metals resisted more than the calculated ones."}, {"for": ["Au (fcc)", "Ir (fcc)", "W (bcc)"], "about": "Landauer transmission from plane-wave DFT, in r²SCAN, PBEsol, LAK (the meta-GGA of Lebeda, Aschebrock and Kümmel) and PBEsol+SOC (with spin–orbit coupling), across one flat, ordered boundary that r²SCAN relaxed from potentials' proposals. The resistance leaves out the perfect crystals' ballistic one. This method missed its lab check. As a share of what measured polycrystals show for each boundary crossed, which is itself uncertain by up to twofold, the median resistance of clean coincidence boundaries was about 90% in Al, 20% in Cu and 20% in Ni. Against less certain measurements it was about 50% in Au and 80% in Mo. Aluminium's coherent twin resisted 9 times as much as in its one measurement, in each of two programs. Earlier studies by this method missed too, as real boundaries in bulk metals resisted more than the calculated ones."}, {"for": ["CoAl (CsCl type)"], "about": "The resistance leaves out the perfect crystals' ballistic one. We found no usable measurement of the resistance of a boundary or fault in such a compound. On elemental metals' clean boundaries this method missed its lab check, as in earlier studies, since real polycrystals resisted up to several times as much."}, {"for": ["CoSi2 (fluorite)", "RuAl (CsCl type)"], "about": "Landauer transmission from plane-wave DFT, in r²SCAN, PBEsol and LDA, across one flat, ordered boundary that r²SCAN relaxed from potentials' proposals. The resistance leaves out the perfect crystals' ballistic one. We found no usable measurement of the resistance of a boundary or fault in such a compound. On elemental metals' clean boundaries this method missed its lab check, as in earlier studies, since real polycrystals resisted up to several times as much."}, {"for": ["IrAl (CsCl type)"], "about": "Landauer transmission from plane-wave DFT, in r²SCAN, PBEsol, LAK (the meta-GGA of Lebeda, Aschebrock and Kümmel) and PBEsol+SOC (with spin–orbit coupling), across one flat, ordered boundary that r²SCAN relaxed from potentials' proposals. The resistance leaves out the perfect crystals' ballistic one. We found no usable measurement of the resistance of a boundary or fault in such a compound. On elemental metals' clean boundaries this method missed its lab check, as in earlier studies, since real polycrystals resisted up to several times as much."}, {"for": ["Ni (fcc)"], "about": "The resistance leaves out the perfect crystals' ballistic one. In a magnet each spin's resistance is found alone, and the two are combined in parallel. This method missed its lab check. As a share of what measured polycrystals show for each boundary crossed, which is itself uncertain by up to twofold, the median resistance of clean coincidence boundaries was about 90% in Al, 20% in Cu and 20% in Ni. Against less certain measurements it was about 50% in Au and 80% in Mo. Aluminium's coherent twin resisted 9 times as much as in its one measurement, in each of two programs. Earlier studies by this method missed too, as real boundaries in bulk metals resisted more than the calculated ones."}, {"for": ["NiAl (CsCl type)", "NiSi2 (fluorite)", "RhAl (CsCl type)", "TiN (rock salt)", "ZrN (rock salt)"], "about": "Landauer transmission from plane-wave DFT, in r²SCAN, PBEsol and LAK (the meta-GGA of Lebeda, Aschebrock and Kümmel), across one flat, ordered boundary that r²SCAN relaxed from potentials' proposals. The resistance leaves out the perfect crystals' ballistic one. We found no usable measurement of the resistance of a boundary or fault in such a compound. On elemental metals' clean boundaries this method missed its lab check, as in earlier studies, since real polycrystals resisted up to several times as much."}, {"for": ["Pd (fcc)", "V (bcc)"], "about": "The resistance leaves out the perfect crystals' ballistic one. This method missed its lab check. As a share of what measured polycrystals show for each boundary crossed, which is itself uncertain by up to twofold, the median resistance of clean coincidence boundaries was about 90% in Al, 20% in Cu and 20% in Ni. Against less certain measurements it was about 50% in Au and 80% in Mo. Aluminium's coherent twin resisted 9 times as much as in its one measurement, in each of two programs. Earlier studies by this method missed too, as real boundaries in bulk metals resisted more than the calculated ones."}, {"for": ["Pt (fcc)"], "about": "The resistance leaves out the perfect crystals' ballistic one. This method missed its lab check. As a share of what measured polycrystals show for each boundary crossed, which is itself uncertain by up to twofold, the median resistance of clean coincidence boundaries was about 90% in Al, 20% in Cu and 20% in Ni. Against less certain measurements it was about 50% in Au and 80% in Mo. Aluminium's coherent twin resisted 9 times as much as in its one measurement, in each of two programs. Earlier studies by this method missed too, as real boundaries in bulk metals resisted more than the calculated ones."}], "members": [{"member": "Cu (fcc)", "r²SCAN": 0.0798, "PBEsol": 0.0795, "LAK": 0.081}, {"member": "Ag (fcc)", "r²SCAN": 0.0893, "PBEsol": 0.094, "LAK": 0.0862}, {"member": "Al (fcc)", "r²SCAN": 0.339, "PBEsol": 0.292, "LAK": 0.349}, {"member": "Au (fcc)", "note": "The bicrystal in which it was searched was distorted even in its grains' middles, so thicker grains may have another form.", "r²SCAN": 0.125, "PBEsol": 0.133, "LAK": 0.117, "PBEsol+SOC": 0.145}, {"member": "CoAl (CsCl type)"}, {"member": "CoSi2 (fluorite)", "note": "Few or none of the search's random starts led straight to this form, so a lower one may well exist. The bicrystal in which it was searched was distorted even in its grains' middles, so thicker grains may have another form. In r²SCAN, PBEsol and LDA: the program warned of lost moment.", "r²SCAN": 1.4, "PBEsol": 1.4, "LDA": 1.39}, {"member": "Ir (fcc)", "note": "In the transmission's longer slab r²SCAN leaves a force of 0.13 eV/Å on a relaxed atom.", "r²SCAN": 0.408, "PBEsol": 0.403, "LAK": 0.423, "PBEsol+SOC": 0.433}, {"member": "IrAl (CsCl type)", "note": "Few or none of the search's random starts led straight to this form, so a lower one may well exist. In r²SCAN, PBEsol, LAK and PBEsol+SOC: a crystal's potential in the slab strays from its bulk's by over 0.15 eV somewhere, so the slab may be too short. In the transmission's longer slab r²SCAN leaves a force of 0.18 eV/Å on a relaxed atom.", "r²SCAN": 4.95, "PBEsol": 4.24, "LAK": 6.45, "PBEsol+SOC": 5.1}, {"member": "Mo (bcc)", "r²SCAN": 0.568, "PBEsol": 0.542, "LAK": 0.607}, {"member": "Nb (bcc)", "r²SCAN": 0.473, "PBEsol": 0.46, "LAK": 0.487}, {"member": "Ni (fcc)"}, {"member": "NiAl (CsCl type)", "note": "The bicrystal in which it was searched was distorted even in its grains' middles, so thicker grains may have another form.", "r²SCAN": 0.468, "PBEsol": 0.441, "LAK": 0.509}, {"member": "NiSi2 (fluorite)", "note": "An atom moved by 0.5 Å in the last relaxation, so this form differs from the bicrystal's. In the transmission's longer slab r²SCAN leaves a force of 0.13 eV/Å on a relaxed atom.", "r²SCAN": 2.81, "PBEsol": 2.4, "LAK": 3.08}, {"member": "Pd (fcc)"}, {"member": "Pt (fcc)"}, {"member": "Rh (fcc)", "note": "In the transmission's longer slab r²SCAN leaves a force of 0.11 eV/Å on a relaxed atom.", "r²SCAN": 0.187, "PBEsol": 0.193, "LAK": 0.181}, {"member": "RhAl (CsCl type)", "r²SCAN": 2.01, "PBEsol": 1.96, "LAK": 2.11}, {"member": "RuAl (CsCl type)", "note": "The bicrystal in which it was searched was distorted even in its grains' middles, so thicker grains may have another form. In PBEsol and LDA: the program warned of lost moment.", "r²SCAN": 0.849, "PBEsol": 0.807, "LDA": 0.803}, {"member": "TiN (rock salt)", "note": "In the transmission's longer slab r²SCAN leaves a force of 0.21 eV/Å on a relaxed atom.", "r²SCAN": 0.774, "PBEsol": 0.744, "LAK": 0.778}, {"member": "V (bcc)"}, {"member": "W (bcc)", "r²SCAN": 1.02, "PBEsol": 0.873, "LAK": 1.35, "PBEsol+SOC": 1.09}, {"member": "ZrN (rock salt)", "note": "The bicrystal in which it was searched was distorted even in its grains' middles, so thicker grains may have another form. In the transmission's longer slab r²SCAN leaves a force of 0.34 eV/Å on a relaxed atom.", "r²SCAN": 0.688, "PBEsol": 0.664, "LAK": 0.689}]}]}